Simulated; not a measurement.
{"formula": "BaNi5Ge3", "space_group": "Cmcm", "property": "relaxed structure and formation energy", "method": {"name": "r²SCAN", "program": "dft", "known_error": "On alloys and other crystals with few anions or none in our tests, it missed measured formation enthalpies by 0.05 eV per atom and volumes by 1.5% on average. Its competing phases and elements may have used any of our builds. Put on one zero, their energies agreed within 0.13 meV per atom in nine of ten, but about one magnetic run in fifty ended in another state."}, "notes": ["A learned potential took the relaxation's first steps, and DFT finished it. No distortion of lower symmetry was looked for, except any that an order of spins or orbitals brings, so the crystal may be unstable against one.", "The hull is built from a list of measured and predicted phases of these elements, in the same method. Most of those were relaxed by a learned potential and then loosely by DFT, which in a few left the potential's cell as it was.", "In our tests the cohesive energies of 22 transition metals missed by 0.4 eV per atom on average, and a compound carries its elements' errors in proportion.", "The states at the Fermi level are averaged over about 0.1 eV.", "A label such as Ni1 counts that element's sites, in the structure's order.", "The formation energy is relative to bcc Ba, ferromagnetic fcc Ni and diamond Ge.", "Our list of phases has no other structure of this formula, so none was compared."], "structure": {"cell": {"a": 3.778, "b": 12.234, "c": 12.091}, "sites": [["Ba", "4c", 0, 0.1687, 0.25], ["Ni", "4a", 0, 0, 0], ["Ni", "8f", 0, 0.1915, 0.5628], ["Ni", "8f", 0, 0.4495, 0.1434], ["Ge", "4c", 0, 0.8967, 0.25], ["Ge", "8f", 0, 0.38, 0.5356]], "relaxed_in": "r²SCAN", "before_relaxation": {"source": "a calculated one from the Alexandria database", "space_group": "Cmcm", "cell": {"a": 3.815, "b": 12.355, "c": 12.218}, "sites": [["Ba", "4c", 0, 0.1678, 0.25], ["Ni", "4a", 0, 0, 0], ["Ni", "8f", 0, 0.1917, 0.5633], ["Ni", "8f", 0, 0.4489, 0.1436], ["Ge", "4c", 0, 0.8957, 0.25], ["Ge", "8f", 0, 0.38, 0.5364]]}}, "values": {"formation_energy_eV_per_atom": -0.396, "energy_above_hull_meV_per_atom": 3, "cohesive_energy_eV_per_atom": 4.5, "band_gap_eV": 0.0, "states_at_fermi_level_per_eV_per_atom": 0.5, "unenhanced_sommerfeld_coefficient_mJ_per_K2_per_mol_of_atoms": 1.17, "density_g_per_cm3": 7.71, "volume_Å3_per_atom": 15.52, "magnetic_order": "none", "dimensions_of_bonding": 3, "is_polar": false, "nearest_neighbours_Å": {"Ni–Ge": 2.33, "Ba–Ge": 3.26}, "neighbours": {"Ba": "7 Ge (4 at 3.26, 1 at 3.33 and 2 at 3.37 Å), 14 Ni at 3.41 to 3.79 Å and 2 Ba at 3.78 Å", "Ni1": "4 Ge at 2.43 Å, 6 Ni (2 at 2.46 and 4 at 2.64 Å) and 2 Ba at 3.66 Å [2 more Ge at 3.28 Å]", "Ni2": "4 Ge (1 at 2.33, 2 at 2.40 and 1 at 2.51 Å), 5 Ni (1 at 2.46, 2 at 2.74 and 2 at 2.82 Å) and 2 Ba at 3.41 Å", "Ni3": "4 Ge (1 at 2.33, 2 at 2.38 and 1 at 2.46 Å), 5 Ni (1 at 2.58, 2 at 2.64 and 2 at 2.74 Å) and 3 Ba (2 at 3.52 and 1 at 3.67 Å)", "Ge1": "6 Ni (4 at 2.38 and 2 at 2.51 Å) and 3 Ba (1 at 3.33 and 2 at 3.37 Å) [2 more Ni at 3.28 Å]", "Ge2": "7 Ni at 2.33 to 2.46 Å, 1 Ge at 3.06 Å and 2 Ba at 3.26 Å"}, "lowest_mixture_of_other_formulas": [{"formula": "BaNi2Ge2", "space_group": "Cmcm", "share_of_atoms": 0.556, "formation_energy_eV_per_atom": -0.522, "structure_is_by_analogy": true}, {"formula": "Ni3Ge", "space_group": "Pm-3m", "share_of_atoms": 0.444, "formation_energy_eV_per_atom": -0.244, "structure_is_from": "the Materials Project"}], "energy_above_that_mixture_meV_per_atom": 3}, "notes_on_the_results": {"notes": ["The relaxed crystal is itself among the listed phases, one from Alexandria.", "No lower state came from starting with parallel or opposed spins."]}, "run_times": {"relaxation_and_ground_state": ["The learned potential PET-OMat, first guess at the structure, which DFT may not use (18 atoms): 7 s on 4 vCPUs (Intel Xeon).", "r²SCAN single point, 14 runs: from 18 s (18 atoms, 108 k-points, light settings) to 2.5 min (18 atoms, 108 k-points, spin-polarised, light settings) on 4 vCPUs, summing to 11 min.", "r²SCAN relaxation (18 atoms, 180 k-points, 5 steps): 4 s on one H100 GPU.", "r²SCAN single point with band energies (18 atoms, 192 k-points, bands at 147 k-points): 4 s on one H100 GPU.", "Together these used 46 vCPU-minutes and 8 s of an H100."]}}